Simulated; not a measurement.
{"formula": "YbFe2Ge2", "space_group": "I4/mmm", "property": "surface energy and work function", "of": {"face": "(0 0 1)", "termination": "half a plane of Yb, with Ge at 1.25 Å beneath it as cut"}, "method": {"name": "r²SCAN on a slab", "program": "dft", "known_error": "In our r²SCAN tests on four faces of Fe and Ni, work functions were 0.25 to 1.0 eV too low, and Fe's mean surface energy matched measurement; other magnets' are untested."}, "notes": ["The slab was started in the crystal's magnetic order, and no other was tried at the face.", "The surface stress is rough: in our test on one face of a metal, it went from 0.8 to 1.9 N/m with the mesh and the thickness.", "The moments are sizes, for each element's outermost atoms, however deep those lie. Each is within a sphere whose radius is about 0.4 of its atom's shortest bond, so a change in that bond at the face changes the value by that alone.", "The cut leaves half of one plane on each side, and a face that ends in a whole plane can have very different values.", "The cut breaks 26.4 Yb–Fe (3.35 Å), 26.4 Yb–Ge (3.02 Å) and 6.6 Ge–Ge (2.49 Å) bonds per nm², for the two new faces together.", "The slab is bare and stoichiometric. A learned potential (PET-OMat) chose its cut and starting positions, from which r²SCAN relaxed it. A reconstruction may have been missed, and no other thickness was tried.", "The values leave out spin–orbit coupling.", "The remaining notes are on the crystal's structure and ground state.", "r²SCAN binds trivalent Yb too weakly, by about 0.6 eV for each Yb atom beyond its usual error, and divalent YbCl₂ by 0.4, in our tests against measurement. It also puts Yb's filled 4f levels too high, which narrows the gap of a compound of divalent Yb or closes it. r²SCAN puts the magnetic metals Cr, Fe and Co too low in energy beside many of their compounds, so one that has been made can seem unstable, most of all where that element is among its competing phases.", "r²SCAN can give a metal moments that are too large, or that the real one lacks, and can choose the wrong order."], "caution": "The crystal's structure or ground state is in some doubt; see the notes after the results.", "values": {"surface_energy_J_per_m2": 1.45, "work_function_eV": 2.52, "tensile_surface_stress_averaged_over_directions_N_per_m": 1.4, "outer_atoms_move_out_from_slab_middle_A": {"Yb": -0.27}, "moment_within_spheres_of_topmost_atoms_μB": {"Fe": 2.74}, "their_moment_within_spheres_in_the_crystal_μB": {"Fe": 2.75}}, "structure": {"cell": {"a": 3.894, "c": 10.922}, "sites": [["Yb", "2a", 0, 0, 0], ["Fe", "4d", 0, 0.5, 0.25], ["Ge", "4e", 0, 0, 0.3859]], "relaxed_in": "r²SCAN", "starting_structure": "a calculated one from the Materials Project", "slab": {"atoms": 20, "thickness_A": 10.9, "surface_cell": {"a": 5.51, "b": 5.51, "gamma": 90.0}}}, "ground_state": {"method": "r²SCAN", "program": "dft", "energy_above_hull_meV_per_atom": 2, "magnetic_order": "ferromagnetic"}, "notes_on_the_results": {"notes": ["Another cut of this face gives 1.49 J/m², as the mean of its two sides.", "The remaining notes are on the crystal's structure and ground state.", "Spin–orbit coupling takes the ground state's density of states at the Fermi level from 0.94 to 1.44 per eV per atom. So large a change may come from a sharp peak, and is then unreliable."]}, "run_times": {"this_property": ["The learned potential PET-OMat, first guess at the structure, which DFT may not use (5 atoms): 7 s on 4 vCPUs (AMD EPYC).", "The learned potential PET-OMat, screening and relaxations of candidate slabs, 3 runs (at most 96 atoms): from 20 s (1 face) to 3.0 min (12 faces) on 16 vCPUs, summing to 3.8 min.", "r²SCAN relaxation in a fixed cell, 5 runs (spin-polarised, cell with vacuum): from 23 s (10 atoms, 100 k-points, 5 steps) to 2.8 min (30 atoms, 40 k-points, 6 steps) on 16 vCPUs, summing to 7.1 min.", "r²SCAN single point, 7 runs (spin-polarised): from 34 s (20 atoms, 100 k-points, cell with vacuum) to 2.2 min (30 atoms, 70 k-points, cell with vacuum) on 16 vCPUs, summing to 8.8 min.", "r²SCAN single point, 3 runs (spin-polarised): from 72 s (10 atoms, 196 k-points, cell with vacuum) to 2.7 min (5 atoms, 2,450 k-points) on 4 vCPUs (AMD EPYC), summing to 5.3 min.", "Together these used 5.6 vCPU-hours.", "These runs were for 5 cuts of its faces together."]}}